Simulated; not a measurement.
{"step": "CHC(C)OH* → CHC(C)O* + H*", "face": "Rh(211)", "about": "Part of a network of reactions for the thermal atomic layer deposition of Rh on itself. The slab was cut from the crystal at rev-vdW-DF2's lattice (a = 3.811 Å), and is 8.4 Å thick, with its lowest 50% of atoms held. It has (111) terraces three atoms wide, between (100) steps. In rev-vdW-DF2's tests of this slab with Cl, CO and an adatom, a finer k-mesh than the energies' moved an energy of adsorption by up to 0.02 eV (1.3%), a wider cell (where the site was the same) by 0.006 eV (0.4%), and more held layers by 0.03 eV (1.7%), where the percentages are of those energies' mean size. The clean slab has no moment in rev-vdW-DF2, but r²SCAN+rVV10 has a magnetic state that is 2 meV an atom lower, which isn't used.", "method": "Plane-wave PAW DFT in our DFT code. rev-vdW-DF2 made the structures and vibrations, from starts that learned potentials proposed, and r²SCAN+rVV10, optB88-vdW and RPBE are single points on those structures. optB88-vdW is close kin to rev-vdW-DF2, so their agreement shows little, and RPBE has no dispersion, so it binds large fragments too weakly. A star marks what is adsorbed. Each fragment is alone in its cell on a clean face, where a film that grows is crowded and rough. Energies are electronic, with no zero-point energy unless they say so. The slab is Rh72, with its lowest 36 atoms held, in a cell of 1.07 nm² by 25 Å, with a dipole correction. Its k-mesh is 2×2 shifted for structures and 3×3 for energies, which are extrapolated from a Gaussian smearing of 0.2 eV. Each energy had a search for lower electronic states. rev-vdW-DF2's also tested for a magnet, and the other methods have spin only where it found one. Wavenumbers are with the slab held still, so by the reduced mass the stretch of a bond to one of its atoms is too low, by up to about half where that atom is much the lighter. Reactants and products are each at their lowest found, and apart, from runs that aren't among those timed here. Atoms count as bonded within 1.22 times the sum of their covalent radii plus 0.1 Å, and hollows of different stacking aren't told apart.", "search": "The learned potential PET-MAD began 18 scans and 40 guesses with the bonds half made, and refined the lowest, which it also tried at 24 other places. Another learned potential climbed from 32 copies of the lowest tops. DFT tried 2 of the lowest paths, and a lower one may exist. Moves between sites and conformers are taken to be faster than the step. One calculator jumped between all these structures, which is the likely cause of any warning on its trajectory's energy.", "known_errors": ["Against 15 barriers of small molecules on Ru, Rh, Ir and NiAl, derived from measurements (three are those of functionals that match molecular beams, one of them RPBE), the mean absolute error was 0.41 eV (46% of the mean size) in rev-vdW-DF2, 0.50 (55%) in r²SCAN+rVV10, 0.35 (39%) in optB88-vdW and 0.16 (18%) in RPBE. On average rev-vdW-DF2 put the 7 from the gas 0.56 eV (77%) too low, the 5 splittings on the surface 0.29 eV (31%) too low and the 3 recombinations 0.28 eV (22%) too high. In rev-vdW-DF2, 29 differences between them of over 0.2 eV (0.87 on average) were 58% off, and 86% had the right sign. So rev-vdW-DF2 missed our pass mark (0.2 eV and 25%, with differences under 50% off and 85% right in sign). RPBE met it. Trends between faces are barely tested. No measured case had a halogen, a precursor or a large ligand, or was on Mo or a silicide.", "A random 162 steps were searched again on PET-MAD alone, about three times as hard and from another seed. In rev-vdW-DF2 its top was over 0.1 eV lower (about 14% of a typical barrier) in 24, and that much higher in 11. Only 10 of the lower ones were converged saddles that lead to the products, and those were at most 0.5 eV lower.", "As a test of the program alone, VASP made r²SCAN+rVV10 single points on the same structures for 1099 steps of smaller fragments without spin. Its barriers differed from our DFT code's by a mean 0.004 eV (0.6% of their mean size), and by at most 0.03."], "outcome": "The top is a saddle that was converged on DFT's forces, with a negative curvature along its mode. DFT relaxations from its two sides gave the structures before and after it. Those could stop at 0.05 eV/Å, so either may be a shelf and no true minimum.", "top_above_the_reactants_eV": {"rev-vdW-DF2": 0.77, "r²SCAN+rVV10": 0.84, "optB88-vdW": 0.78, "RPBE": 0.79, "range": "0.07 eV, 9% of their mean size (0.07 eV without RPBE)"}, "reaction_energy_eV": {"rev-vdW-DF2": 0.17, "r²SCAN+rVV10": 0.13, "optB88-vdW": 0.15, "RPBE": 0.09, "range": "0.08 eV, 59% of their mean size (0.04 eV without RPBE)", "signs": "agree"}, "rates": {"about": "By transition-state theory, at kT/h over the highest in free energy of the top and the two sides, with no tunnelling, diffusion or count of equivalent paths. Where two fragments meet, a constant is per site, and is to be multiplied by both coverages. The adsorbate's atoms vibrate harmonically on a rigid slab, with imaginary modes and those under 50 cm⁻¹ raised to that, which understates the entropy of what is loosely bound.", "°C": [200, 300, 400], "forward": {"rev-vdW-DF2_zero_point_change_to_the_top_eV": -0.18, "rev-vdW-DF2_prefactor_over_the_top_at_300_°C_per_s": "4.3e+12", "log10_rate_constant_per_s": {"rev-vdW-DF2": [6.2, 7.4, 8.2], "r²SCAN+rVV10": [5.5, 6.8, 7.7], "optB88-vdW": [6.1, 7.3, 8.1], "RPBE": [6.1, 7.3, 8.1], "range": [0.7, 0.6, 0.5], "range_without_RPBE": [0.7, 0.6, 0.5]}}, "backward": {"rev-vdW-DF2_zero_point_change_to_the_top_eV": -0.01, "rev-vdW-DF2_prefactor_over_the_top_at_300_°C_per_s": "3.2e+12", "log10_rate_constant_per_s": {"rev-vdW-DF2": [6.2, 7.3, 8.1], "r²SCAN+rVV10": [5.0, 6.3, 7.2], "optB88-vdW": [5.9, 7.0, 7.9], "RPBE": [5.2, 6.5, 7.4], "range": [1.2, 1.0, 0.9], "range_without_RPBE": [1.2, 1.0, 0.9]}}}, "in_rev-vdW-DF2": {"apart": {"CHC(C)OH*": "C to 3 Rh; C to 2 Rh", "CHC(C)O*": "C to 3 Rh; C to 2 Rh", "H*": "H to 2 Rh"}, "along_the_path": {"before": {"eV_against_the_top_on_the_structures_mesh": -0.77, "parting_O5–H6_Å": 0.99, "bonded": "C to 3 Rh; C to 2 Rh"}, "top": {"eV_against_the_top_on_the_structures_mesh": 0.0, "parting_O5–H6_Å": 1.46, "bonded": "C to 3 Rh; C to 2 Rh; H to 1 Rh"}, "after": {"eV_against_the_top_on_the_structures_mesh": -0.54, "parting_O5–H6_Å": 3.42, "bonded": "C to 3 Rh; C to 2 Rh; H to 3 Rh"}}, "at_the_top": {"bonds_to_the_slab_Å": {"C1–Rh(s)": [1.95, 1.97, 1.97], "C3–Rh(s)": [2.07, 2.07], "H6–Rh(s)": [1.8]}, "own_bonds_Å": {"C1–C2": 1.45, "C2–C3": 1.44, "C3–H4": 1.1, "C2–O5": 1.27}, "bader_charge_e": -0.5, "bader_charges_e": {"C1": -0.32, "C2": 0.8, "C3": -0.25, "H4": 0.07, "O5": -1.01, "H6": 0.22}, "work_function_eV": {"clean": 5.15, "with_it": 5.35}, "d_band_centre_of_the_bonded_atoms_when_clean_eV": -1.76, "largest_move_of_a_slab_atom_Å": 0.22, "wavenumbers_cm-1": "1112i 74 248 315 351 435 445 623 654 690 747 769 990 1064 1183 1302 1478 2989", "structure_Å": "C1 0.00 0.00 -0.01; C2 -0.31 -0.38 1.36; C3 -1.22 -1.49 1.49; H4 -1.50 -1.83 2.50; O5 0.26 0.33 2.24; H6 0.95 1.17 1.26; Rh(s) -1.32 0.58 -1.35; Rh(s) 0.83 -1.18 -1.35; Rh(s) 1.19 1.46 -0.51; Rh(s) -2.73 -1.23 0.10; Rh(s) -0.66 -2.92 0.10"}}, "run_times": ["a search for a fragment's poses with the learned potential PET-MAD (78 atoms): 558 s on 16 vCPUs (AMD EPYC).", "a search for a step's saddles with the learned potential PET-MAD (78 atoms): 402 s on 16 vCPUs (AMD EPYC).", "rev-vdW-DF2 search for a saddle and its ends in our DFT code, with the learned potential PET-MAD choosing the steps (78 atoms): 1,943 s on 16 vCPUs (Intel Xeon).", "rev-vdW-DF2 relaxation of a slab in our DFT code (72 atoms): 34 s on 16 vCPUs (AMD EPYC).", "rev-vdW-DF2 single point on a slab in our DFT code, with a search for lower electronic states, 3 runs (72 to 78 atoms): 25 to 489 s each on 16 vCPUs (AMD EPYC, Intel Xeon).", "r²SCAN+rVV10 single point on a slab in our DFT code, with a search for lower electronic states, 2 runs (72 to 78 atoms): 122 to 178 s each on 16 vCPUs (AMD EPYC).", "optB88-vdW single point on a slab in our DFT code, with a search for lower electronic states, 2 runs (72 to 78 atoms): 38 to 97 s each on 16 vCPUs (AMD EPYC, Intel Xeon).", "RPBE single point on a slab in our DFT code, with a search for lower electronic states, 2 runs (72 to 78 atoms): 29 to 61 s each on 16 vCPUs (AMD EPYC, Intel Xeon).", "searches for saddles and their ends with a learned potential, and not DFT (78 atoms): 16 s on one shared H100.", "rev-vdW-DF2 force constants of an adsorbate by finite differences in our DFT code (78 atoms): 616 s on 16 vCPUs (AMD EPYC)."]}